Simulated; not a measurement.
{"formula": "CsAgThS3", "space_group": "Cmcm", "property": "band gap", "method": {"name": "HSE06, without phonons or spin–orbit coupling, but for the values that name the coupling", "program": "dft", "known_error": "In our tests on 80 compounds of Cu or Ag, HSE06 missed the measured gap by 0.35 eV on average, and was usually too narrow."}, "notes": ["HSE06's band edges were sought on its k-mesh, at points where the ground state's bands lie at or near their edges, and where its own levels pointed to a narrower gap. So a place that symmetry doesn't fix is usually taken from those bands, and is only rough.", "The change that spin–orbit coupling makes to the gap is from HSE06 made self-consistent with it.", "Coordinates of k are in the reciprocal axes of the conventional cell."], "structure": {"cell": {"a": 4.207, "b": 15.063, "c": 10.738}, "sites": [["Cs", "4c", 0, 0.259, 0.25], ["Ag", "4c", 0, 0.5426, 0.25], ["Th", "4a", 0, 0, 0], ["S", "4c", 0, 0.9435, 0.25], ["S", "8f", 0, 0.3801, 0.5433]], "relaxed_in": "r²SCAN+rVV10", "starting_structure": "a calculated one from the Open Quantum Materials Database"}, "values": {"band_gap_eV": 3.32, "gap_type": "indirect, but nearly direct", "valence_top_at": "near k = (0, 1, 0.33)", "conduction_bottom_at": "zone-boundary point k = (0, 1, 0)", "least_direct_gap_eV": 3.35, "least_direct_gap_at": "near k = (0, 1, 0.21)", "band_gap_with_spin_orbit_eV": 3.32, "gap_type_with_spin_orbit": "indirect", "least_direct_gap_with_spin_orbit_eV": 3.35}, "ground_state": {"method": "r²SCAN+rVV10", "program": "dft", "energy_above_hull_meV_per_atom": 0, "band_gap_eV": 2.79, "band_gap_with_spin_orbit_eV": 2.78, "magnetic_order": "none"}, "notes_on_the_results": {"notes": ["At their nearest, the two edges' k-points lie 0.20 Å⁻¹ apart."]}, "run_times": {"this_property": ["HSE06 single point with band energies, 2 runs (12 atoms): 22 s (12 k-points, bands at 2 k-points) and 80 s (48 k-points, bands at 3 k-points) on 16 vCPUs (Intel Xeon).", "HSE06+SOC single point with band energies (12 atoms, 12 k-points, bands at 2 k-points): 2.7 min on 16 vCPUs (Intel Xeon).", "Together these used 70 vCPU-minutes."]}}